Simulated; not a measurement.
{"formula": "K2HgSnSe4", "space_group": "I-42m", "property": "effective masses", "method": {"name": "r²SCAN+rVV10 without spin–orbit coupling or phonons, as the bare bands' conductivity masses, averaged over each edge's carriers at 300 K", "program": "The DFT code and BoltzTraP2 26.3.1", "known_error": "In our tests against HSE06 with spin–orbit coupling, r²SCAN's mean masses were 8% off for the electrons of 12 semiconductors and 13% off for the holes of nine, which were mostly too light."}, "notes": ["A carrier's mass is the harmonic mean over directions.", "The distance to the next band is the least at one k-point, among the states within 0.1 eV of the edge.", "Spin–orbit coupling on its heavy atoms can change the masses markedly.", "Coordinates of k are in the reciprocal axes of the conventional cell.", "The remaining notes are on the crystal's structure and ground state.", "The gap in r²SCAN+rVV10 is typically 20 to 30% too narrow, by our tests."], "caution": "Some of these results are doubtful; see the notes after them.", "structure": {"cell": {"a": 8.007, "c": 6.995}, "sites": [["K", "4c", 0, 0.5, 0], ["Hg", "2a", 0, 0, 0], ["Sn", "2b", 0, 0, 0.5], ["Se", "8i", 0.1743, 0.1743, 0.2685]], "relaxed_in": "r²SCAN+rVV10", "starting_structure": "a calculated one from the Alexandria database"}, "values": {"electron_mass_mₑ": 0.4, "electron_masses_by_direction_mₑ": {"in the ab plane": 0.7, "along c": 0.22}, "electron_density_of_states_mass_mₑ": 0.84, "effective_density_of_conduction_states_at_300_K_per_cm3": 1.9e+19, "conduction_bottom_at": "near k = (0.03, 0, 0.52)", "distance_to_the_next_conduction_band_eV": 1.06, "hole_mass_mₑ": 1.2, "hole_masses_by_direction_mₑ": {"in the ab plane": 1.1, "along c": 1.5}, "hole_density_of_states_mass_mₑ": 3.1, "effective_density_of_valence_states_at_300_K_per_cm3": 1.4e+20, "valence_top_at": "near k = (0.2, 0.17, 0.02)", "distance_to_the_next_valence_band_eV": 0.0}, "ground_state": {"method": "r²SCAN+rVV10", "program": "dft", "energy_above_hull_meV_per_atom": 0, "magnetic_order": "none"}, "notes_on_the_results": {"notes": ["HSE06 puts the conduction bottom at Γ, so the electrons' masses may differ from these.", "With spin–orbit coupling the valence top is at Γ, so the holes' masses may differ from these.", "The remaining notes are on the crystal's structure and ground state.", "The crystal's relaxation began in space group C2 with 8 atoms in the primitive cell, and ended within 0.03 Å of the higher symmetry of space group I-42m."]}, "run_times": {"this_property": ["r²SCAN+rVV10 single point with band energies, 3 runs (8 atoms, 45 k-points): from 9 s (bands at 19 k-points) to 19 s (bands at 70 k-points) on 4 vCPUs (Intel Xeon), summing to 37 s.", "r²SCAN+rVV10 single point with band energies, 4 runs (8 atoms, 45 k-points): from 23 s (bands at 265 k-points) to 2.6 min (bands at 320 k-points) on 16 vCPUs (Intel Xeon), summing to 4.1 min.", "BoltzTraP2, band interpolation and Boltzmann transport (8 atoms, 5 bands, 598 irreducible k-points): 27 s on 4 vCPUs (Intel Xeon).", "Together these used 70 vCPU-minutes."]}}